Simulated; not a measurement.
{"formula": "CuMn2CrO6", "space_group": "P1", "property": "lattice thermal conductivity", "of": {"temperature_K": 300}, "method": {"name": "the phonons' Boltzmann equation with three-phonon, four-phonon and isotope scattering but none by electrons or spins, and wave-like tunnelling between branches, on forces from r²SCAN+U", "program": "The DFT code, phono3py 4.13 and FourPhonon 1.3, with our own scripts for the force constants", "known_error": "In our test of r²SCAN near 300 K on 44 crystals that are bonded in three dimensions, it lay typically 13% above single crystals' measured values and 50% above polycrystals', and one in ten was off by a factor of 2. None of those was a metal or a magnet, or held hydrogen."}, "notes": ["The conductivity is a mean over directions, for the perfect lattice as it is at 0 K, whether or not that survives to this temperature.", "The force constants were fitted to the forces in 142 randomly displaced supercells, without the long-range forces of Born charges, which need a gap.", "The forces are those of the ferrimagnetic state that was calculated, at 0 K. Heat that the spins carry is left out, and so is their scattering of phonons. That scattering would lower the lattice's part, above all where the spins are disordered.", "The strongest bonds set the cubic forces' share, which says little of a loosely held atom.", "The carriers' medians are weighted by the heat that each mode carries, and that of the free path needn't be the product of the other two. These medians follow whichever modes still carry the heat, so more scattering can raise them.", "Branches are counted from the lowest at each wavevector.", "The phonons' mesh has 891 wavevectors, and a listed mode's share of the heat is that of all its equivalent wavevectors together. The modes nearest Γ also stand for the longer waves that the mesh misses, so their shares, and those of the lowest frequencies, depend on the mesh.", "Tunnelling between branches is in the conductivity, and is left out of the shares of the heat and of the medians.", "The crystal is taken as perfectly ordered, and any mixing of its elements on one kind of site, as in a solid solution, would usually lower the conductivity, and greatly if their masses differ widely.", "An element's sites are numbered in the order in which the structure lists them.", "The heat capacity and the diffusivity too are the vibrations' alone.", "The supercells' electrons are smeared by 0.2 eV, which weakens any anomaly that comes from the Fermi surface.", "Wavevectors q are in the reciprocal axes of the conventional cell.", "The remaining notes are on the crystal's structure and ground state.", "r²SCAN binds monovalent Cu in oxides too weakly against divalent Cu and the metal, by about 0.1 eV for each Cu atom in our test against measurement. So it makes Cu₂O unstable against CuO and Cu, though the real one is stable.", "r²SCAN+U can choose the wrong magnetic order, or give one to a crystal that really has none.", "With a U, an order of the d orbitals can distort a crystal far more than it really does."], "caution": "Some of these results are doubtful; see the notes after them.", "values": {"conductivity_W_per_m_K": 12, "conductivity_by_axis_W_per_m_K": {"a": 13, "b": 13, "c": 13}, "principal_conductivities_W_per_m_K": [9.1, 13, 14], "isotopically_pure_conductivity_W_per_m_K": 12, "conductivity_in_100_nm_grains_W_per_m_K": 7.3, "frequency_below_which_heat_is_carried_in_100_nm_grains_cm-1": {"50%": 109, "90%": 252}, "percent_of_heat_by_the_lowest_three_branches_in_100_nm_grains": 76, "lattice_thermal_diffusivity_mm2_per_s": 3.8, "isochoric_heat_capacity_MJ_per_m3_K": 3.17, "heat_carriers": {"median_free_path_nm": 55, "median_speed_km_per_s": 3.9, "median_lifetime_ps": 12, "percent_of_heat_capacity_that_carries_half_the_heat": 0.73}, "frequency_below_which_heat_is_carried_cm-1": {"50%": 83, "90%": 206}, "percent_of_heat_by_frequency_cm-1": {"0 to 50": 17, "50 to 100": 44, "100 to 150": 23, "150 to 200": 6, "200 to 250": 4, "250 to 300": 3, "over 300": 4}, "percent_of_heat_by_branch": {"1": 24, "2": 33, "3": 28, "4": 2, "5": 2, "6": 2, "7 to 30": 9}, "modes_that_carry_the_most_heat": [{"branch": 3, "at": "q = (1/11, 1/9, 0)", "equivalent_wavevectors": 2, "frequency_cm-1": 69, "speed_km_per_s": 7.9, "lifetime_ps": 38, "percent_of_heat": 3.5}, {"branch": 3, "at": "q = (0, 0, 1/9)", "equivalent_wavevectors": 2, "frequency_cm-1": 60, "speed_km_per_s": 7.5, "lifetime_ps": 40, "percent_of_heat": 3.2}, {"branch": 3, "at": "q = (0, 1/9, 1/9)", "equivalent_wavevectors": 2, "frequency_cm-1": 69, "speed_km_per_s": 7.5, "lifetime_ps": 30, "percent_of_heat": 2.6}, {"branch": 3, "at": "q = (1/11, 0, 0)", "equivalent_wavevectors": 2, "frequency_cm-1": 53, "speed_km_per_s": 7.2, "lifetime_ps": 37, "percent_of_heat": 2.5}, {"branch": 1, "at": "q = (1/11, 0, −1/9)", "equivalent_wavevectors": 2, "frequency_cm-1": 37, "speed_km_per_s": 4.1, "lifetime_ps": 100, "percent_of_heat": 2.3}, {"branch": 2, "at": "q = (1/11, 1/9, 1/9)", "equivalent_wavevectors": 2, "frequency_cm-1": 40, "speed_km_per_s": 4.3, "lifetime_ps": 72, "percent_of_heat": 1.9}, {"branch": 1, "at": "q = (1/11, 1/9, 1/9)", "equivalent_wavevectors": 2, "frequency_cm-1": 38, "speed_km_per_s": 3.8, "lifetime_ps": 61, "percent_of_heat": 1.3}, {"branch": 2, "at": "q = (1/11, 0, −1/9)", "equivalent_wavevectors": 2, "frequency_cm-1": 41, "speed_km_per_s": 4.3, "lifetime_ps": 47, "percent_of_heat": 1.1}], "heat_capacity_weighted_anharmonic_linewidth_percent_of_frequency": 1.2, "cubic_forces_at_classical_thermal_displacements_percent_of_harmonic": 14, "four_phonon_percent_of_heat_carrying_phonons_scattering": 4, "tunnelling_percent_of_conductivity": 2}, "structure": {"cell": {"a": 4.878, "b": 4.991, "c": 5.24, "alpha": 63.92, "beta": 89.06, "gamma": 62.34}, "sites": [["Cu", "1a", 0, 0, 0], ["Mn", "1a", 0.2854, 0.4409, 0.8717], ["Mn", "1a", 0.7994, 0.4135, 0.3994], ["Cr", "1a", 0.4885, 0.0295, 0.4674], ["O", "1a", 0.0868, 0.2348, 0.1824], ["O", "1a", 0.1873, 0.2363, 0.674], ["O", "1a", 0.4352, 0.4881, 0.1914], ["O", "1a", 0.5585, 0.5647, 0.6537], ["O", "1a", 0.7089, 0.8753, 0.1985], ["O", "1a", 0.875, 0.9482, 0.6651]], "relaxed_in": "r²SCAN+U (U = 1.7 eV on Mn and 1 eV on Cr)", "starting_structure": "a calculated one from the Alexandria database"}, "ground_state": {"method": "r²SCAN+U", "program": "dft", "energy_above_hull_meV_per_atom": 38, "magnetic_order": "ferrimagnetic", "kind_of_order_is_decided_in_this_method": false}, "notes_on_the_results": {"notes": ["The direction of the lowest principal value lies 26° from the normal to a and c.", "In r²SCAN+U the crystal has no gap, or one of under 0.1 eV. Heat that electrons carry, which is most of a good metal's, is left out, and so is their scattering of phonons. In our test, InAs, InSb and black phosphorus, whose calculated gaps are under 0.1 eV, came within 13% of their measured conductivities. Cu, TiC and θ-TaN came within 15% of the lattice's part in published calculations that have that scattering, but W was 4 times as high. Al was about 2 to 3.5 times as high as published even without it. TiN, HfN, TaC and NbC, which were checked for their high values, were 4 to 9 times as high as published lattice parts.", "The conductivity would be 5% higher without four-phonon scattering, and 1% lower in the relaxation-time approximation.", "Our own correction for the longest sound waves, which phono3py's mesh samples poorly, gives 15% of the conductivity.", "The grains' walls are taken to scatter every phonon. The conductivity in grains includes 0.26 W/(m K) of tunnelling, which was calculated again with the walls' scattering added to the modes' widths.", "By the fitted force constants, the lowest optical mode at Γ is 158 cm⁻¹, with 70% of its kinetic energy on Cu and 18% on Mn (16% on Mn1); and the lowest mode of the waves that double the cell, at q = (0, 0, 1/2), is 94 cm⁻¹, with 36% of its kinetic energy on O, 32% on Mn (24% on Mn2) and 27% on Cr. A mode can be low because its atoms are heavy, so these shares needn't show which atom is held most loosely.", "A separate calculation of its harmonic spectrum, by frozen waves, found no imaginary mode at its own wavevectors.", "The remaining notes are on the crystal's structure and ground state.", "The crystal's relaxation began in space group R3 with 10 atoms in the primitive cell, and didn't keep that symmetry.", "The gap depends on the magnetic order: on the k-points of the final runs in r²SCAN+U, an order with opposed spins at +13.4 meV per Cu or Mn or Cr atom has a gap of about 0.5 eV, where the given order has none.", "The crystal comes out as a metal with its U, which suits insulators: a U favours moments, and an order of charges or orbitals that would open a gap can be missed."]}, "run_times": {"this_property": ["Drawing of randomly displaced supercells: 5 s on 4 vCPUs (AMD EPYC).", "r²SCAN+U single point, 146 runs (spin-polarised): from 43 s (60 atoms, 30 k-points) to 10 min (100 atoms, 48 k-points) on 16 vCPUs, summing to 9.0 h.", "phono3py and FourPhonon, phonon Boltzmann transport with three-phonon scattering and randomly sampled four-phonon processes, after a fit of force constants to given forces (10 atoms, 891 three-phonon q-points): 15 min on 16 vCPUs (AMD EPYC).", "Together these used 147 vCPU-hours."]}}